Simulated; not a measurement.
{"formula": "K2AcBiS4", "space_group": "P2/m", "property": "relaxed structure and formation energy", "method": {"name": "r²SCAN+rVV10", "program": "dft", "known_error": "On compounds with a large volume per atom in our tests, it missed measured formation enthalpies by 0.06 eV per atom and volumes by 1.7% on average."}, "notes": ["A learned potential took the relaxation's first steps, and DFT finished it. No distortion of lower symmetry was looked for, except any that an order of spins or orbitals brings, so the crystal may be unstable against one.", "The values with spin–orbit coupling rest on a further run, with no atom moved. All the others leave it out. In our tests on four compounds of Pb, formation energies lay 0.12 eV per atom below measured enthalpies on average without the coupling, and 0.03 below with it.", "The hull is built from a list of measured and predicted phases of these elements, in the same method. Most of those were relaxed by a learned potential and then loosely by DFT, which in a few left the potential's cell as it was.", "Without spin–orbit coupling, which lowers free atoms of Tl, Pb, Bi and Po, the cohesive energy is too high.", "A label such as K1 counts that element's sites, in the structure's order.", "The formation energy is relative to bcc K, rhombohedral Bi, fcc Ac and orthorhombic S₈.", "Our list of phases has no other structure of this formula, so none was compared.", "Actinium has no stable isotope, so this crystal is radioactive.", "Without spin–orbit coupling, the gap in r²SCAN+rVV10 of a compound of Pb, Bi or Po can be far wider than the real one, as it is in PbTe and Bi₂Te₃.", "With spin–orbit coupling a gap in r²SCAN+rVV10 is usually too narrow, so it needn't be nearer the real one than the gap without."], "values": {"formation_energy_eV_per_atom": -1.564, "energy_above_hull_meV_per_atom": 8, "cohesive_energy_eV_per_atom": 4.13, "band_gap_eV": 2.32, "gap_is_direct": false, "least_direct_gap_eV": 2.48, "density_g_per_cm3": 4.64, "volume_Å3_per_atom": 28.73, "magnetic_order": "none", "formation_energy_with_spin_orbit_eV_per_atom": -1.518, "band_gap_with_spin_orbit_eV": 1.88, "least_direct_gap_with_spin_orbit_eV": 2.02, "dimensions_of_bonding": 3, "is_polar": false, "nearest_neighbours_Å": {"Bi–S": 2.86, "Ac–S": 2.97, "K–S": 3.17}, "neighbours": {"K1": "6 S (2 at 3.17 and 4 at 3.18 Å) [KS₆ octahedron, angles 81 to 99°]", "K2": "6 S (4 at 3.26 and 2 at 3.27 Å) [KS₆ octahedron, angles 82 to 98°]", "Bi": "6 S (2 at 2.86 and 4 at 2.89 Å) [BiS₆ octahedron, angles 85 to 95°]", "Ac": "6 S (4 at 2.97 and 2 at 2.98 Å) [AcS₆ octahedron, angles 85 to 95°]", "S1": "2 Bi at 2.89 Å, 1 Ac at 2.98 Å and 3 K (1 at 3.17 and 2 at 3.26 Å)", "S2": "1 Bi at 2.86 Å, 2 Ac at 2.97 Å and 3 K (2 at 3.18 and 1 at 3.27 Å)"}, "lowest_mixture_of_other_formulas": [{"formula": "KAcS2", "space_group": "R-3m", "share_of_atoms": 0.5, "formation_energy_eV_per_atom": -2.193, "structure_is_by_analogy": true}, {"formula": "KBiS2", "space_group": "R-3m", "share_of_atoms": 0.5, "formation_energy_eV_per_atom": -0.952, "structure_is_from": "the Materials Project"}], "energy_above_that_mixture_meV_per_atom": 8}, "structure": {"cell": {"a": 7.362, "b": 4.267, "c": 7.721, "beta": 108.59}, "sites": [["K", "1a", 0, 0, 0], ["K", "1e", 0.5, 0.5, 0], ["Bi", "1f", 0, 0.5, 0.5], ["Ac", "1g", 0.5, 0, 0.5], ["S", "2m", 0.2282, 0, 0.7145], ["S", "2n", 0.2496, 0.5, 0.2815]], "relaxed_in": "r²SCAN+rVV10", "before_relaxation": {"source": "a calculated one from the Alexandria database", "space_group": "P2/m", "cell": {"a": 7.411, "b": 4.309, "c": 7.841, "beta": 108.47}, "sites": [["K", "1a", 0, 0, 0], ["K", "1e", 0.5, 0.5, 0], ["Bi", "1f", 0, 0.5, 0.5], ["Ac", "1g", 0.5, 0, 0.5], ["S", "2m", 0.2276, 0, 0.7108], ["S", "2n", 0.2522, 0.5, 0.2858]]}}, "notes_on_the_results": {"notes": ["Through its 6 S, Bi shares edges with 2 Bi and 4 Ac. Through its 6 S, Ac shares edges with 4 Bi and 2 Ac. That count leaves out K.", "No moments survive from a start with parallel spins.", "The band gap is indirect, from the zone-boundary point k = (0, 0.5, 0) to the zone-boundary point k = (0, 0, 0.5). The least direct gap lies at the zone-boundary point k = (0.5, 0, 0). Here k is in the reciprocal axes of the conventional cell."]}, "run_times": {"relaxation_and_ground_state": ["The learned potential PET-MAD, first guess at the structure, which DFT may not use (8 atoms): 11 s on 4 vCPUs (Intel Xeon).", "r²SCAN+rVV10 single point, 3 runs (8 atoms): from 29 s (32 k-points) to 98 s (48 k-points, spin-polarised) on 4 vCPUs (Intel Xeon), summing to 2.7 min.", "r²SCAN+rVV10 relaxation (8 atoms, 48 k-points, 5 steps): 22 s on 16 vCPUs (AMD EPYC).", "r²SCAN+rVV10 single point with band energies (8 atoms, 48 k-points, bands at 110 k-points): 22 s on 16 vCPUs (Intel Xeon).", "r²SCAN+rVV10 single point with band energies, 2 runs (8 atoms, 48 k-points): 31 s (bands at 35 k-points) and 35 s (bands at 10 k-points) on 4 vCPUs (Intel Xeon).", "r²SCAN+rVV10+SOC single point with band energies, 2 runs (8 atoms, 32 k-points): 16 s (bands at 13 k-points) and 3.9 min (with a search for the band edges over many further k-points) on 16 vCPUs.", "Together these used 95 vCPU-minutes."]}}